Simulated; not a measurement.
{"material": "amorphous Sb₃₇Ge₂₇Te₃₆", "family": "selector and phase-change alloys", "design": {"base": "Te", "second": "Ge", "second_percent": 27, "third": "Sb", "third_percent": 37, "fourth": null, "fourth_percent": 0}, "nominal_atomic_percent": {"Ge": 27.0, "Sb": 37.0, "Te": 36.0}, "method": "One cell of this glass, which learned potentials quenched from the melt and DFT then relaxed. One cell's values scatter about the glass's. The melts were cooled under a load, which was chosen to bring six trial glasses near their measured densities. So fast a quench leaves more disorder than a real glass has, and the composition may really crystallise or unmix. VASP then calculated the cells in r²SCAN+rVV10 at one k-point, without spin. A learned potential proposes how the ions follow a strain or a field, and directions in which it slides are pinned. That can leave one cell's modulus a fifth too high. The moduli are Voigt's averages, an upper bound. Neighbours are counted within 0.4 Å of the sum of their covalent radii but not across four-membered rings, and their means are over the atoms. The mean bond length averages each kind of bond's median. The formation energy is from the elements' crystals and molecules, with no correction. The electrons' responses are plain r²SCAN's. The spectrum is of independent electrons on a finer mesh, with the empty bands raised by HSE06's shift. Tauc's line is fitted where α is 100,000 to 400,000 per cm. The index is at 1550 nm, from that spectrum alone. The index leaves out the defects' absorption, below the Tauc gap or under 0.25 eV in r²SCAN. A nearly gapless cell's index can be a fifth from the others'.", "check_against_measurements": {"summary": "Against measurements on chalcogenide films and glasses, this method's mean error, and its root-mean-square error in a change, were: density 3% low and 4% (32 cases, and 1 with no value); Young's modulus 14% low and 20% (32 cases); index 7% high and 11% (18 cases); dielectric constant κ 4% high and 24% (8 cases, and 2 with no value); Tauc gap 22% low and 29% (27 cases). Over amorphous materials of all sorts, they were 1% high and 2% for 50 bond lengths, and 1% high and 13% for 53 coordination numbers. Between like materials the Tauc gap did no better than predicting no change. There were too few cases to judge dielectric constant κ. No formation energy or thermal conductivity was compared.", "properties": {"density": {"bar": "met", "least_change_taken_as_resolved": "10%"}, "Young's modulus": {"bar": "missed, with an error in a change of 20%, against a bar of 13% and 44% for predicting no change", "least_change_taken_as_resolved": "22%"}, "refractive index": {"bar": "missed, with an error in a change of 11%, against a bar of 3.5% and 22% for predicting no change", "least_change_taken_as_resolved": "13%"}, "mean bond length": {"bar": "missed, with an error in a change of 2.7% among films, against a bar of 2% and 22% for predicting no change", "least_change_taken_as_resolved": "4%"}, "mean coordination number": {"bar": "missed, with an error in a change of 13% (15% among films), against a bar of 10% and 69% for predicting no change", "least_change_taken_as_resolved": "17%"}}, "failed": {"Tauc gap, between like materials": "an error in a change of 29%, against a bar of 9% and 24% for predicting no change"}}, "atoms_in_the_cell": {"Ge": 26, "Sb": 36, "Te": 35}, "density_g_per_cm3": 5.71, "youngs_modulus_gpa": 32.161, "mean_coordination": 2.969, "mean_bond_length_angstrom": 2.731, "formation_energy_ev_per_atom": 0.061, "static_dielectric_constant": 34.389, "refractive_index": 5.102, "tauc_gap_ev": 0.438, "bulk_modulus_gpa": 20.761, "shear_modulus_gpa": 12.949, "electronic_dielectric_constant": 21.227, "hse06_gap_between_levels_at_gamma_ev": 0.686, "failures": [], "structure_from_the_learned_potential": {"cubic_cell_side_angstrom": 14.567, "positions_angstrom": {"Ge": [[13.661, 2.319, 7.677], [5.184, 1.706, 7.406], [0.819, 7.063, 1.137], [1.225, 13.083, 3.841], [8.62, 11.551, 10.569], [12.949, 4.23, 11.135], [2.832, 2.256, 7.93], [6.741, 11.967, 6.251], [2.879, 2.254, 4.181], [2.496, 3.446, 10.159], [2.228, 4.837, 12.37], [11.467, 1.646, 8.602], [12.437, 13.652, 5.424], [3.193, 14.229, 11.345], [10.39, 11.875, 1.659], [1.784, 8.14, 4.621], [7.856, 10.918, 8.244], [14.464, 4.604, 13.104], [0.968, 9.065, 2.531], [7.332, 13.577, 2.222], [6.677, 1.199, 10.816], [13.778, 6.832, 13.896], [9.937, 6.087, 12.617], [7.726, 14.279, 12.512], [0.975, 0.788, 4.634], [11.493, 6.152, 14.487]], "Sb": [[7.657, 6.476, 4.26], [5.264, 5.882, 11.787], [0.823, 10.682, 12.957], [1.799, 7.152, 11.012], [7.795, 6.477, 7.14], [6.176, 4.121, 8.016], [5.582, 2.321, 0.98], [4.839, 8.233, 1.917], [10.194, 5.144, 4.074], [14.181, 12.573, 9.535], [3.256, 6.467, 0.214], [13.887, 8.454, 11.821], [13.227, 10.242, 3.208], [8.438, 0.728, 0.441], [10.493, 5.157, 6.962], [8.076, 3.36, 10.059], [8.358, 8.183, 12.912], [3.843, 8.293, 12.653], [6.382, 3.255, 3.613], [11.936, 9.92, 0.625], [5.188, 0.95, 4.862], [9.017, 9.002, 4.684], [8.622, 3.852, 13.07], [0.978, 0.43, 7.302], [14.512, 6.791, 6.03], [14.32, 0.165, 13.302], [6.7, 14.429, 8.538], [13.06, 1.17, 3.735], [4.605, 12.565, 7.775], [8.0, 13.938, 4.897], [2.99, 10.409, 1.477], [3.633, 11.917, 3.846], [5.506, 10.103, 9.203], [14.069, 3.089, 0.732], [6.271, 9.848, 4.748], [9.269, 2.615, 7.385]], "Te": [[2.594, 10.233, 6.001], [7.258, 7.359, 10.418], [12.764, 10.313, 8.453], [0.136, 5.103, 2.704], [10.456, 12.179, 4.391], [10.26, 9.708, 11.464], [10.145, 7.875, 1.384], [2.679, 4.104, 6.035], [0.824, 0.951, 10.793], [9.898, 13.753, 11.122], [0.308, 8.526, 8.277], [5.223, 8.349, 6.951], [12.271, 7.878, 4.765], [3.03, 3.316, 1.782], [14.462, 11.912, 5.791], [13.069, 12.257, 12.284], [7.899, 11.158, 1.419], [9.069, 2.499, 3.727], [11.284, 13.672, 7.881], [14.462, 4.46, 8.969], [4.503, 2.193, 11.828], [11.302, 6.148, 10.425], [12.946, 3.438, 5.444], [2.313, 13.863, 13.898], [2.009, 11.263, 10.461], [14.171, 12.839, 1.804], [11.287, 3.632, 0.665], [6.767, 5.331, 14.555], [9.503, 9.014, 7.516], [4.881, 14.031, 1.544], [6.487, 11.947, 12.06], [3.955, 5.636, 9.081], [3.873, 6.707, 4.075], [10.983, 14.205, 0.62], [11.573, 1.988, 11.242]]}}, "structure_relaxed_by_dft": {"cubic_cell_side_angstrom": 14.617, "positions_angstrom": {"Ge": [[13.807, 2.368, 7.683], [5.141, 1.611, 7.389], [0.722, 7.158, 1.091], [1.374, 13.183, 3.803], [8.603, 11.568, 10.606], [12.975, 4.223, 11.177], [2.858, 2.312, 7.979], [6.753, 11.978, 6.234], [2.89, 2.395, 4.194], [2.617, 3.411, 10.286], [2.235, 4.907, 12.422], [11.661, 1.587, 8.628], [12.629, 13.582, 5.395], [3.141, 14.118, 11.341], [10.313, 11.853, 1.69], [1.747, 8.174, 4.667], [7.788, 10.901, 8.286], [14.49, 4.688, 13.121], [0.926, 9.128, 2.568], [7.252, 13.624, 2.199], [6.611, 1.184, 10.822], [13.708, 6.898, 13.908], [9.825, 6.138, 12.721], [7.576, 14.286, 12.559], [1.014, 0.848, 4.637], [11.445, 6.126, 14.562]], "Sb": [[7.805, 6.439, 4.485], [5.719, 5.55, 11.906], [1.056, 10.451, 13.019], [1.808, 7.132, 10.927], [7.988, 6.447, 7.353], [6.37, 3.965, 7.829], [5.743, 2.655, 1.183], [4.813, 8.251, 1.843], [10.343, 5.084, 4.13], [14.162, 12.653, 9.547], [3.148, 6.72, 0.024], [13.92, 8.448, 11.763], [13.274, 10.35, 3.231], [8.397, 0.695, 0.396], [10.568, 5.07, 7.027], [8.211, 3.198, 9.874], [8.384, 8.388, 13.036], [3.472, 8.764, 12.665], [6.456, 3.21, 3.92], [11.925, 9.951, 0.665], [5.076, 0.857, 4.832], [9.091, 9.022, 4.724], [8.115, 4.08, 12.927], [1.059, 0.463, 7.298], [14.503, 6.86, 6.182], [14.335, 0.102, 13.228], [6.673, 14.407, 8.556], [13.124, 1.189, 3.771], [4.56, 12.601, 7.686], [7.978, 14.0, 4.865], [2.972, 10.431, 1.471], [3.822, 12.101, 3.666], [5.35, 10.136, 9.122], [14.129, 3.12, 0.686], [6.305, 9.872, 4.692], [9.459, 2.423, 7.361]], "Te": [[2.716, 10.209, 6.045], [7.227, 7.624, 10.572], [12.62, 10.528, 8.373], [0.087, 5.141, 2.64], [10.383, 12.328, 4.404], [10.346, 9.897, 11.721], [10.227, 7.867, 1.545], [2.778, 4.201, 6.139], [0.87, 0.973, 10.799], [9.669, 13.9, 11.038], [0.058, 8.614, 8.424], [5.2, 8.356, 6.857], [12.339, 7.807, 4.72], [3.06, 3.43, 1.77], [0.291, 11.794, 5.789], [13.022, 12.385, 12.139], [7.817, 11.202, 1.414], [9.146, 2.456, 3.666], [11.407, 13.705, 7.868], [14.493, 4.521, 9.023], [4.563, 2.338, 11.97], [11.203, 6.049, 10.498], [13.132, 3.489, 5.442], [2.271, 13.781, 13.881], [2.005, 11.392, 10.507], [14.212, 12.924, 1.873], [11.358, 3.602, 0.685], [7.058, 5.243, 0.687], [9.544, 9.044, 7.575], [4.79, 14.021, 1.531], [6.447, 11.907, 12.084], [4.396, 5.472, 9.303], [3.839, 6.743, 4.021], [10.925, 14.121, 0.524], [11.758, 1.906, 11.251]]}}, "run_times": ["melt and quench on a learned NEP in LAMMPS, and an anneal on PET-MAD-S 1.6, 6 runs (97 to 103 atoms): 793 to 879 s each on 4 vCPUs (AMD EPYC).", "r²SCAN+rVV10 relaxation in VASP, 6 runs (97 to 103 atoms): 616 to 933 s each on 16 vCPUs (AMD EPYC, Intel Xeon).", "r²SCAN response to a field in VASP, with no result, 2 runs: 59 to 64 s each on 16 vCPUs (AMD EPYC).", "r²SCAN+rVV10 elastic constants in VASP, 6 runs (97 to 103 atoms): 690 to 1,100 s each on 16 vCPUs (AMD EPYC, Intel Xeon).", "HSE06 levels in VASP, 4 runs (97 to 103 atoms): 133 to 244 s each on 16 vCPUs (AMD EPYC, Intel Xeon).", "r²SCAN optical spectrum in VASP, 4 runs (97 to 103 atoms): 364 to 557 s each on 16 vCPUs (AMD EPYC).", "r²SCAN response to a field in VASP, 2 runs (97 to 103 atoms): 1,710 to 1,745 s each on 16 vCPUs (Intel Xeon).", "r²SCAN+rVV10 force constants in VASP, 2 runs (97 to 103 atoms): 494 to 683 s each on 16 vCPUs (AMD EPYC)."]}